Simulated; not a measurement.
{"formula": "C7H15B10N", "space_group": "P-1", "property": "band gap", "method": {"name": "HSE06, without phonons or spin–orbit coupling, but for the values that name the coupling", "program": "dft", "known_error": "In our tests on crystals of molecules or rare-gas atoms, HSE06's gap was 2 to 4.6 eV narrower than our G₀W₀'s and 3.8 narrower than one measured band gap, though 0.3 above one edge of absorption."}, "notes": ["Coordinates of k are in the reciprocal axes of the conventional cell."], "structure": {"cell": {"a": 7.141, "b": 7.558, "c": 10.924, "alpha": 99.99, "beta": 91.34, "gamma": 90.64}, "sites": [["C", "2i", 0.0242, 0.0656, 0.3108], ["C", "2i", 0.0673, 0.8995, 0.2409], ["C", "2i", 0.12, 0.818, 0.7353], ["C", "2i", 0.1329, 0.1266, 0.4181], ["C", "2i", 0.2144, 0.8035, 0.2797], ["C", "2i", 0.314, 0.8757, 0.3875], ["C", "2i", 0.3422, 0.8282, 0.6967], ["H", "2i", -0.01, 0.847, 0.1558], ["H", "2i", 0.021, 0.1608, 0.0587], ["H", "2i", 0.0935, 0.4423, 0.2757], ["H", "2i", 0.1065, 0.2559, 0.4751], ["H", "2i", 0.1666, 0.627, 0.5261], ["H", "2i", 0.1532, 0.4625, 0.945], ["H", "2i", 0.2533, 0.6761, 0.226], ["H", "2i", 0.2643, 0.3242, 0.6762], ["H", "2i", 0.2852, 0.0796, 0.8703], ["H", "2i", 0.3707, 0.923, 0.6352], ["H", "2i", 0.3652, 0.123, 0.1742], ["H", "2i", 0.3874, 0.8032, 0.0406], ["H", "2i", 0.4328, 0.8061, 0.4197], ["H", "2i", 0.439, 0.4096, 0.3935], ["H", "2i", 0.4382, 0.5117, 0.1264], ["B", "2i", 0.0627, 0.6044, 0.7522], ["B", "2i", 0.107, 0.7755, 0.8831], ["B", "2i", 0.2058, 0.5602, 0.8782], ["B", "2i", 0.2116, 0.6436, 0.6322], ["B", "2i", 0.2701, 0.4789, 0.7222], ["B", "2i", 0.2838, 0.9214, 0.844], ["B", "2i", 0.3418, 0.7581, 0.9348], ["B", "2i", 0.443, 0.5742, 0.8357], ["B", "2i", 0.4465, 0.6259, 0.6834], ["B", "2i", 0.4906, 0.7969, 0.8139], ["N", "2i", 0.274, 0.0343, 0.4564]], "relaxed_in": "r²SCAN+rVV10", "starting_structure": "a measured one from the Crystallography Open Database"}, "values": {"band_gap_eV": 5.29, "gap_type": "indirect, but nearly direct", "valence_top_at": "zone-boundary point k = (0.5, 0, −0.5)", "conduction_bottom_at": "zone-boundary point k = (0.5, 0, 0)", "least_direct_gap_eV": 5.32, "least_direct_gap_at": "zone-boundary point k = (0.5, 0, 0)", "band_gap_with_spin_orbit_eV": 5.29}, "ground_state": {"method": "r²SCAN+rVV10", "program": "dft", "energy_above_hull_meV_per_atom": 202, "band_gap_eV": 4.17, "magnetic_order": "none"}, "notes_on_the_results": {"notes": ["At their nearest, the two edges' k-points lie 0.29 Å⁻¹ apart.", "Spin–orbit coupling doesn't change the gap in r²SCAN on this structure, and so is taken not to change HSE06's.", "The remaining notes are on the crystal's structure and ground state.", "Its volume ends 5% smaller than in the measured structure from which it began. The calculation leaves out thermal and zero-point expansion."]}, "run_times": {"this_property": ["HSE06 single point with band energies (66 atoms, 12 k-points, bands at 7 k-points): 31 s on 16 vCPUs (Intel Xeon).", "r²SCAN single point, 2 runs (66 atoms): 7 s (18 k-points) and 16 s (72 k-points) on 16 vCPUs (AMD EPYC).", "r²SCAN single point with band energies, 2 runs (66 atoms, 18 k-points): 13 s (bands at 22 k-points) and 21 s (bands at 82 k-points) on 16 vCPUs (AMD EPYC).", "r²SCAN+SOC single point with band energies (66 atoms, 18 k-points, with a search for the band edges over many further k-points): 22 s on 16 vCPUs (Intel Xeon).", "Together these used 29 vCPU-minutes.", "Of these, the runs added for a study of the band edges with spin–orbit coupling (methods run: r²SCAN, r²SCAN+SOC) used 21 vCPU-minutes.", "A calculation may also rest on runs that weren't added for it."]}}